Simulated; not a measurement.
{"formula": "KNiInF6", "space_group": "P-31c", "property": "effective masses", "method": {"name": "r²SCAN+U without spin–orbit coupling or phonons, as the bare bands' conductivity masses, averaged over each edge's carriers at 300 K", "program": "The DFT code and BoltzTraP2 26.3.1"}, "notes": ["A carrier's mass is the harmonic mean over directions.", "The distance to the next band is the least at one k-point, among the states within 0.1 eV of the edge.", "A density-of-states mass is that of one band with both spins which would hold as many carriers.", "Spin–orbit coupling on its heavy atoms can change the masses markedly.", "The moments are held in their order, which a real crystal may have lost at 300 K. Another order, even of nearly the same energy, can halve or double a heavy mass.", "Values are capped at 50 mₑ. A heavier mass is only rough, and the interpolation's noise can make it far too light.", "These masses can depend strongly on the U, and with the same U two codes differed by a quarter in one of our tests. Real carriers in such a crystal may hop as small polarons, which are left out.", "The remaining notes are on the crystal's structure and ground state.", "In our tests on five chlorides and bromides, the gap in r²SCAN with a U was up to 1.5 eV too narrow. We have tested no fluoride, whose gap may be several eV too narrow.", "r²SCAN+U can choose the wrong magnetic order, or give one to a crystal that really has none."], "caution": "Some of these results are doubtful; see the notes after them.", "structure": {"cell": {"a": 5.459, "c": 11.331}, "sites": [["K", "2b", 0, 0, 0], ["In", "2c", "1/3", "2/3", 0.25], ["Ni", "2d", "2/3", "1/3", 0.25], ["F", "12i", 0.0097, 0.3766, 0.6519]], "relaxed_in": "r²SCAN+U (U = 2.4 eV on Ni)", "starting_structure": "a guess, made by putting other elements into a known structure and scaling its cell"}, "values": {"electron_mass_mₑ": 0.66, "electron_masses_by_direction_mₑ": {"in the ab plane": 0.62, "along c": 0.78}, "electron_density_of_states_mass_mₑ": 0.44, "effective_density_of_conduction_states_at_300_K_per_cm3": 7.4e+18, "conduction_bottom_at": "Γ", "distance_to_the_next_conduction_band_of_its_spin_eV": 0.54, "distance_to_the_conduction_bottom_of_the_other_spin_eV": 0.06, "hole_mass_mₑ": "over 50", "hole_masses_by_direction_mₑ": {"in the ab plane": 41, "along c": "over 50"}, "hole_density_of_states_mass_mₑ": 29, "effective_density_of_valence_states_at_300_K_per_cm3": 3.8e+21, "valence_top_at": "M", "distance_to_the_next_valence_band_of_its_spin_eV": 0.0, "distance_to_the_valence_top_of_the_other_spin_eV": 0.15}, "ground_state": {"method": "r²SCAN+U", "program": "dft", "energy_above_hull_meV_per_atom": 28, "magnetic_order": "ferromagnetic", "kind_of_order_is_decided_in_this_method": false}, "notes_on_the_results": {"notes": ["Holes, whose edge lies at M: 40.7 mₑ in the ab plane and 320 along c, with a harmonic mean of 57. Their density-of-states mass, that of one band with both spins which would hold as many carriers as all their valleys do, is 28.5 mₑ. At the edge's own wavevector, the next band of its spin lies 0.03 eV lower. Among the states within 0.1 eV of the edge, that vertical distance falls to zero. The other spin's edge lies about 0.15 eV lower.", "A check of the slopes at some points suggests that the interpolation makes the holes about 8% too heavy.", "The remaining notes are on the crystal's structure and ground state.", "The magnetic order is undecided, since the lowest states are too close to rank with confidence."], "on_the_method": {"known_error": "We have no test on magnets or on bands as narrow as its holes', whose masses depend strongly on the functional and the U, and whose real carriers often hop as small polarons."}}, "run_times": {"this_property": ["r²SCAN+U single point with band energies, 5 runs (18 atoms, 196 k-points, spin-polarised): from 31 s (bands at 35 k-points) to 67 s (bands at 320 k-points) on 16 vCPUs (Intel Xeon), summing to 3.9 min.", "BoltzTraP2, band interpolation and Boltzmann transport (18 atoms, 14 bands, 145 irreducible k-points): 5 s on 4 vCPUs (AMD EPYC).", "Together these used 62 vCPU-minutes."]}}